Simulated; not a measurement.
{"formula": "C2H5LiO2", "space_group": "Pbca", "property": "spin–orbit splittings at the band edges", "method": {"name": "r²SCAN with spin–orbit coupling", "program": "dft", "known_error": "In our tests on 11 semiconductors with no atom heavier than tellurium, r²SCAN's split-off energies were typically 5% under the measured ones (in Carrier and Wei, arXiv:cond-mat/0403409), while its gaps are usually too narrow, and its spin splittings have had only one test against measurement (Sakano et al., arXiv:1205.3005)."}, "notes": ["The bands, and so the gap, were made self-consistent with spin–orbit coupling, with no atom moved.", "The crystal has an inversion, which with time reversal keeps every level twofold, so no band's spins are split.", "Coordinates of k are in the reciprocal axes of the conventional cell.", "The remaining notes are on the crystal's structure and ground state.", "The gap in r²SCAN+rVV10 is typically 20 to 30% too narrow, by our tests."], "structure": {"cell": {"a": 5.013, "b": 7.895, "c": 15.76}, "sites": [["Li", "8c", 0.1274, 0.1411, 0.0136], ["H", "8c", 0.0788, 0.5204, 0.2925], ["H", "8c", 0.1268, 0.7353, 0.1972], ["H", "8c", 0.1628, 0.1065, 0.4222], ["H", "8c", 0.1917, 0.6327, 0.8319], ["H", "8c", 0.2127, 0.1132, 0.6316], ["C", "8c", 0.1023, 0.6874, 0.6393], ["C", "8c", 0.1244, 0.063, 0.8466], ["O", "8c", 0.0571, 0.7123, 0.0671], ["O", "8c", 0.1584, 0.5319, 0.4225]], "relaxed_in": "r²SCAN+rVV10", "starting_structure": "a measured one from the Crystallography Open Database"}, "values": {"r²SCAN_gap_without_the_coupling_eV": 5.59, "r²SCAN_gap_with_the_coupling_eV": 5.59, "valence_top_at": "near k = (0.38, 0, 0)", "conduction_bottom_at": "Γ", "valence_spin_splitting_meV": 0, "valence_spin_splitting_coefficient_α_eV_Å": 0, "conduction_spin_splitting_meV": 0, "conduction_spin_splitting_coefficient_α_eV_Å": 0}, "ground_state": {"method": "r²SCAN+rVV10", "program": "dft", "energy_above_hull_meV_per_atom": 166, "magnetic_order": "none"}, "notes_on_the_results": {"notes": ["Without the coupling, neither edge is a threefold level that lies clear of the other bands, so no split-off energy is given."]}, "run_times": {"this_property": ["r²SCAN single point, 2 runs (80 atoms): 10 s (16 k-points) and 16 s (64 k-points) on 16 vCPUs (AMD EPYC).", "r²SCAN single point with band energies, 2 runs (80 atoms, 16 k-points): 11 s (bands at 18 k-points) and 32 s (bands at 37 k-points) on 16 vCPUs.", "r²SCAN+SOC single point with band energies (80 atoms, 16 k-points, with a search for the band edges over many further k-points): 27 s on 16 vCPUs (AMD EPYC).", "Together these used 26 vCPU-minutes."]}}